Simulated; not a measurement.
{"formula": "HfZrAu", "space_group": "I4mm", "property": "plasma frequency and Fermi velocity", "method": {"name": "r²SCAN", "program": "The DFT code and BoltzTraP2 26.3.1", "known_error": "In our tests on 28 metals, its plasma frequencies missed the measured ones by 13% in the median and were mostly too high, most of all in the magnets Fe and FeSn, at 1.7 and 2.6 times the measured."}, "notes": ["BoltzTraP2 interpolated the bands from 712 irreducible k-points. The sums over the Fermi surface are at 300 K, without spin–orbit coupling. The plasma frequency is Drude's, unscreened. All electrons are taken to have one mean free path λ, which isn't calculated. Correlations that make electrons heavier are left out."], "values": {"plasma_frequency_eV": 3.61, "rms_fermi_velocity_1e5_m_per_s": 5.15, "resistivity_times_mean_free_path_1e-16_ohm_m2": 21.2, "lowest_plasma_frequency_eV": 3.16, "highest_plasma_frequency_eV": 3.81, "resistivity_times_mean_free_path_along_best_axis_1e-16_ohm_m2": 19.1, "resistivity_times_mean_free_path_along_worst_axis_1e-16_ohm_m2": 27.2}, "structure": {"cell": {"a": 3.265, "c": 11.676}, "sites": [["Hf", "2a", 0, 0, 0], ["Zr", "2a", 0, 0, 0.3218], ["Au", "2a", 0, 0, 0.6512]], "relaxed_in": "r²SCAN", "starting_structure": "a calculated one from the Open Quantum Materials Database"}, "ground_state": {"method": "r²SCAN", "program": "dft", "energy_above_hull_meV_per_atom": 0, "magnetic_order": "none"}, "notes_on_the_results": {"notes": ["The plasma frequency is 3.81 eV in the ab plane and 3.16 along c, with a root mean square of 3.61. On their own k-mesh, these sums have 0.39 states per eV and atom at the Fermi level.", "The resistivity times λ is 19.1 × 10⁻¹⁶ Ω m² in the ab plane and 27.2 along c, with a harmonic mean of 21.2."]}, "run_times": {"this_property": ["r²SCAN single point with band energies, 5 runs (3 atoms, 800 k-points): from 13 s (bands at 108 k-points) to 34 s (bands at 712 k-points) on 4 vCPUs (AMD EPYC), summing to 1.7 min.", "BoltzTraP2, band interpolation and Boltzmann transport, 3 runs (3 atoms, 3 bands): from 5 s (108 irreducible k-points) to 6 s (712 irreducible k-points) on 4 vCPUs (AMD EPYC), summing to 16 s.", "Together these used 7.9 vCPU-minutes."]}}